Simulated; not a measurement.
{"formula": "Sr(N3)2", "space_group": "Fddd", "property": "dielectric response", "method": {"name": "r²SCAN perturbation theory, at 0 K", "program": "dft", "known_error": "In our tests against measurements, in r²SCAN, electronic permittivities of main-group and closed-shell compounds were typically 4% too high (65 crystals), and static ones under 20 were 4% off (85, mostly measured at room temperature)."}, "notes": ["The indices and the reflectance, at normal incidence, hold well below the gap and above the vibrations, and the polarisability is by Clausius and Mossotti's relation. A single permittivity is a mean over directions, and the single index and the reflectance follow from the mean electronic permittivity. The principal indices are listed lowest first, and the birefringence is their spread.", "Tensors have x along a and y in the plane of a and b, and a Born tensor is that of the atom at its site's listed position, with a row for each direction of the field. An element's sites are numbered in the structure's order.", "The listed frequencies are harmonic, at Γ and transverse, with each degenerate set given once. Stability away from Γ wasn't calculated.", "The remaining notes are on the crystal's structure and ground state.", "r²SCAN makes azides too stable beside N₂. So an azide can seem stable though the real one would release energy by giving off N₂.", "The gap in r²SCAN is typically 20 to 30% too narrow, by our tests."], "structure": {"origin_choice": 2, "cell": {"a": 6.108, "b": 11.575, "c": 11.811}, "sites": [["Sr", "8a", 0.125, 0.125, 0.125], ["N", "16g", 0.125, 0.125, 0.5002], ["N", "32h", 0.0201, 0.3089, 0.9985]], "relaxed_in": "r²SCAN", "starting_structure": "a measured one from the Crystallography Open Database"}, "values": {"static_permittivity": 6.14, "electronic_permittivity": 2.84, "ionic_permittivity": 3.3, "refractive_index": 1.68, "principal_refractive_indices": [1.48, 1.712, 1.842], "birefringence": 0.362, "reflectance_below_the_gap": 0.065, "electronic_polarisability_Å3_per_formula_unit": 9.47, "static_permittivity_tensor": [[7.77, 0, 0], [0, 6.08, 0], [0, 0, 4.57]], "electronic_permittivity_tensor": [[3.39, 0, 0], [0, 2.93, 0], [0, 0, 2.19]], "born_charges_e": [{"site": "Sr", "mean": 2.75, "tensor": [[3.22, 0, 0], [0, 2.78, 0], [0, 0, 2.26]]}, {"site": "N1", "mean": 1.21, "tensor": [[2.2, -1.93, 0], [-1.66, 1.49, 0], [0, 0, -0.05]]}, {"site": "N2", "mean": -1.3, "tensor": [[-1.91, 1.07, 0.05], [0.98, -1.44, 0.13], [0.1, 0.15, -0.54]]}], "infrared_active_frequencies_cm-1": [56, 139, 143, 157, 179, 205, 227, 241, 651, 652, 654, 1401, 2171, 2182], "permittivity_that_each_adds": [0.03, 0.01, 0.69, 0.74, 1.34, 0.0, 0.25, 0.1, 0.01, 0.01, 0.01, 0.0, 0.08, 0.05], "other_optical_frequencies_cm-1": [61, 110, 113, 145, 152, 157, 167, 182, 192, 193, 194, 203, 229, 239, 286, 651, 663, 665, 666, 666, 1401, 1405, 1405, 2114, 2162], "highest_polar_longitudinal_frequency_cm-1": 2247}, "measured": ["Measured: static permittivity 8.3."], "ground_state": {"method": "r²SCAN", "program": "dft", "energy_above_hull_meV_per_atom": 60, "magnetic_order": "none"}, "notes_on_the_results": {"notes": ["Of the 3.30 that the ions add to the mean permittivity, 1.34 comes from the vibration at 179 cm⁻¹ (kinetic energy 52% N and 48% Sr), 0.74 from that at 157 cm⁻¹ (67% N and 33% Sr) and 0.69 from that at 143 cm⁻¹ (56% N and 44% Sr). The polar vibrations' mean frequency, weighted by what each adds and taken over inverse squares, is 171 cm⁻¹. That leaves out those under 143 cm⁻¹, which together add only 0.03.", "The lowest optical vibration's kinetic energy is 99% N, and the highest one's 100% N.", "The structure's symmetry forbids piezoelectricity."]}, "run_times": {"this_property": ["r²SCAN DFPT Γ-point phonons, permittivity and Born charges with their ground state (14 atoms, 45 k-points, 45-point k-mesh for the density and further k-points of its own for the field's response): 19 s on 16 vCPUs (Intel Xeon)."]}}